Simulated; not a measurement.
{"formula": "Sc8Ru2Al", "space_group": "Imm2", "property": "relaxed structure and formation energy", "method": {"name": "r²SCAN", "program": "dft", "known_error": "On alloys and other crystals with few anions or none in our tests, it missed measured formation enthalpies by 0.05 eV per atom and volumes by 1.5% on average. Its competing phases and elements may have used any of our builds. Put on one zero, their energies agreed within 0.13 meV per atom in nine of ten, but about one magnetic run in fifty ended in another state."}, "notes": ["A learned potential took the relaxation's first steps, and DFT finished it. No distortion of lower symmetry was looked for, except any that an order of spins or orbitals brings, so the crystal may be unstable against one.", "The hull is built from a list of measured and predicted phases of these elements, in the same method. Most of those were relaxed by a learned potential and then loosely by DFT, which in a few left the potential's cell as it was.", "In our tests the cohesive energies of 22 transition metals missed by 0.4 eV per atom on average, and a compound carries its elements' errors in proportion.", "The states at the Fermi level are averaged over about 0.1 eV.", "A label such as Sc1 counts that element's sites, in the structure's order.", "The formation energy is relative to hcp Sc (ferromagnetic in r²SCAN, unlike the real metal; the moments lower that metal by about 40 meV per Sc atom), hcp Ru and fcc Al.", "Our list of phases has no other structure of this formula, so none was compared."], "structure": {"cell": {"a": 4.864, "b": 14.676, "c": 6.434}, "sites": [["Sc", "2a", 0, 0, 0], ["Sc", "2b", 0, 0.5, 0.2285], ["Sc", "4d", 0, 0.1691, 0.646], ["Sc", "4d", 0, 0.2083, 0.1111], ["Sc", "4d", 0, 0.3884, 0.7876], ["Ru", "4d", 0, 0.3301, 0.4108], ["Al", "2a", 0, 0, 0.4339]], "relaxed_in": "r²SCAN", "before_relaxation": {"source": "a calculated one from the Alexandria database", "space_group": "Imm2", "cell": {"a": 4.841, "b": 14.687, "c": 6.471}, "sites": [["Sc", "2a", 0, 0, 0], ["Sc", "2b", 0, 0.5, 0.2233], ["Sc", "4d", 0, 0.168, 0.6434], ["Sc", "4d", 0, 0.2081, 0.1065], ["Sc", "4d", 0, 0.3884, 0.7871], ["Ru", "4d", 0, 0.3305, 0.407], ["Al", "2a", 0, 0, 0.4301]]}}, "values": {"formation_energy_eV_per_atom": -0.343, "energy_above_hull_meV_per_atom": 44, "cohesive_energy_eV_per_atom": 4.74, "band_gap_eV": 0.0, "states_at_fermi_level_per_eV_per_atom": 0.71, "unenhanced_sommerfeld_coefficient_mJ_per_K2_per_mol_of_atoms": 1.68, "density_g_per_cm3": 4.26, "volume_Å3_per_atom": 20.88, "magnetic_order": "none", "dimensions_of_bonding": 3, "is_polar": true, "nearest_neighbours_Å": {"Sc–Ru": 2.57, "Sc–Al": 2.79}, "neighbours": {"Sc1": "1 Al at 2.79 Å and 10 Sc at 2.99 to 3.47 Å", "Sc2": "2 Ru at 2.76 Å, 8 Sc (2 at 2.99, 2 at 3.28 and 4 at 3.52 Å) and 2 Al at 3.08 Å", "Sc3": "3 Ru (1 at 2.81 and 2 at 2.97 Å), 1 Al at 2.83 Å and 10 Sc at 3.03 to 3.52 Å", "Sc4": "3 Ru (1 at 2.63 and 2 at 2.81 Å) and 8 Sc at 3.03 to 3.49 Å", "Sc5": "1 Ru at 2.57 Å, 10 Sc at 3.04 to 3.47 Å and 2 Al at 3.08 Å", "Ru": "8 Sc at 2.57 to 2.97 Å", "Al": "9 Sc (1 at 2.79, 2 at 2.83 and 6 at 3.08 Å)"}, "lowest_mixture_of_other_formulas": [{"formula": "Sc11Ru4", "space_group": "Fm-3m", "share_of_atoms": 0.455, "formation_energy_eV_per_atom": -0.411, "structure_is_from": "the Materials Project"}, {"formula": "Sc3Al", "space_group": "P6_3/mmc", "share_of_atoms": 0.364, "formation_energy_eV_per_atom": -0.295, "structure_is_from": "the Materials Project"}, {"formula": "Sc2Ru", "space_group": "I4/mmm", "share_of_atoms": 0.182, "formation_energy_eV_per_atom": -0.506, "structure_is_from": "OQMD"}], "energy_above_that_mixture_meV_per_atom": 44}, "notes_on_the_results": {"notes": ["No lower state came from starting with parallel or opposed spins."]}, "run_times": {"relaxation_and_ground_state": ["The learned potential PET-MAD, first guess at the structure, which DFT may not use (11 atoms): 11 s on 4 vCPUs (Intel Xeon).", "r²SCAN single point, 12 runs (11 atoms): from 18 s (144 k-points, light settings) to 42 s (144 k-points, spin-polarised, light settings) on 4 vCPUs (AMD EPYC), summing to 6.5 min.", "r²SCAN single point, 2 runs (11 atoms): 15 s (432 k-points) and 16 s (144 k-points, spin-polarised, light settings) on 16 vCPUs (AMD EPYC).", "r²SCAN relaxation (11 atoms, 200 k-points, 6 steps): 23 s on 16 vCPUs (AMD EPYC).", "r²SCAN single point with band energies (11 atoms, 200 k-points, bands at 175 k-points): 25 s on 16 vCPUs (AMD EPYC).", "Together these used 48 vCPU-minutes."]}}